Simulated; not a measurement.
{"material": "amorphous Si₂N₂O", "defect": "interstitial Li", "method": "These results are calculated by density functional theory, in the hybrid HSE06 unless a key names another functional. The film is modelled by 6 periodic cells, with no surface, which were chosen from 32 for a low energy, a wide gap and few dangling bonds. First the learned potential PET-MAD-S 1.6 quenched 1 from the melt at about 60 K/ps, with springs to keep hot anions from pairing; learned NEP potentials quenched 5 from the melt at about 4 K/ps and a chosen density, with springs against gas molecules, and the learned PET-MAD-S 1.6 annealed those. r²SCAN then aged each by keeping whichever of over 100 local disturbances lowered it, and r²SCAN+rVV10 relaxed it to zero stress. Plain r²SCAN then relaxed its atoms once more. Each site is a random hollow of a cell. The film only relaxes about the defect, and isn't melted or annealed with it, so an impurity that was there during growth may be bonded otherwise. The search can move the defect by a bond or more, and to another place at each charge. Our plane-wave PAW DFT code relaxed each charge at fixed volume and spin, first in r²SCAN (500 eV) from distorted starts and from the neighbouring charges' structures, and then in HSE06 (450 eV) from the best of those, at the k-point (¼, ¼, ¼), with Γ too for the band edges. Spin–orbit coupling and zero-point motion are left out. Charged cells have Kumagai and Oba's correction, and vertical levels that of Gake et al., both in our own code, with the film's dielectric constants from perturbation theory in r²SCAN, at Γ in one to three of its cells.", "known_error": "In our tests, mostly on vacancies, H and main-group guests in oxides and nitrides, a site's thermodynamic level in HSE06 moved by 0.05 eV in VASP at the same structures (root mean square), by 0.2 in a cell four times as large, and by 0.2 with 60% more starts, which moved a mean of six sites by 0.1. Most hardly moved, and a few by 1 eV or more. Those starts moved HSE06's vertical levels by 0.4 eV, and formation energies in both HSE06 and r²SCAN by 0.2, apart from two sites in Si₃N₄. Where we compared them, HSE06's gaps of such cells lay from about 1.5 eV under measured ones (SiO₂ and AlN) to about 1 over (Nb₂O₅), so whether a level near an edge is in a real film's gap isn't settled.", "check_against_measurements": "We found no measured level of an identified defect in an amorphous nitride. In HSE06, eleven vertical levels in amorphous oxides were 0.9 eV from measured absorption, photoemission and detrapping energies (root mean square), which misses our bar of 0.6, though an absorption also has the attraction that these leave out. The error in a change was 1.2 eV, against 2.1 for predicting none. HSE06's thermodynamic levels in two silicate glasses failed against redox potentials in melts: under 80% of pairs were in order, and changes were worse than predicting none. A melt compensates each charge and these cells don't, and the errors follow the defect's charge, by about 1 eV for each unit.", "definitions": "A level is the Fermi level at which two relaxed charges are equal in energy, whatever barrier lies between them. A vertical level keeps the atoms of its first charge, and has no attraction between electron and hole. Each method's edges are its own highest filled and lowest empty levels of the same cell with nothing added. They can be tail states, and they and the film's own traps can lie on the miscoordinated atoms that a fast quench leaves. U is the level at which a charge gains an electron less that at which it loses one. It is given only at sites where every carrier is on or beside the defect, and the spin on the Li changes in both steps with no bond between anions made or broken, so its mean needn't be the difference of the mean levels. A carrier counts as spread if under about half of it lies in a sphere of 15 atoms' volume. So small a cell can't hold a shallow, hydrogen-like state. A state with no unpaired electron is spin-restricted. Each method has its own state of each charge, which is the lowest that it found, except that one with a spread carrier has to be 0.7 eV lower to count, and one with a carrier trapped elsewhere 0.5 eV. Charges that weren't tried can be lower, as the film itself can trap further carriers. A bond is any contact within 0.45 Å of the covalent radii's sum that no third atom bridges at over 80°. Formation energies have the Fermi level at the method's own valence edge, and exchange atoms with bcc Li. They leave out what the glass itself gained, where undoing the defect shows a gain. If the Li held all the change, its formal valence would be the charge. An atom's spin or share is that in its Voronoi cell.", "charges_tried": ["+1", "0"], "site": "3 of 6", "place_angstrom": [4.24, 3.28, 10.44], "the_host_cells_atoms_by_number_of_bonds_in_r2scan": {"N": {"2": 1, "3": 42, "4": 1}, "O": {"2": 22}, "Si": {"4": 44}}, "structure_before_relaxing_made_from_the_r2scan_host": {"lattice_angstrom": [[10.882, 0.043, 0.028], [0.043, 10.531, -0.112], [0.028, -0.112, 10.928]], "positions_angstrom": {"N1": [3.54, 1.75, 7.59], "N2": [4.37, 1.35, 4.31], "N3": [6.91, 5.54, 5.62], "N4": [8.77, 7.48, 9.7], "N5": [7.25, 0.51, 3.97], "N6": [9.35, 7.92, 1.51], "N7": [2.83, 6.59, 3.69], "N8": [6.58, 8.0, 3.61], "N9": [4.87, 3.47, 5.88], "N10": [1.33, 0.74, 10.61], "N11": [2.66, 8.43, 6.0], "N12": [3.5, 10.51, 1.54], "N13": [9.22, 5.3, 0.28], "N14": [0.47, 10.29, 5.78], "N15": [8.69, 10.05, 10.65], "N16": [6.85, 6.48, 1.31], "N17": [10.92, 7.11, 3.71], "N18": [3.89, 5.09, 1.37], "N19": [2.04, 6.16, 10.32], "N20": [1.95, 9.88, 8.11], "N21": [6.34, 1.31, 6.62], "N22": [5.47, 5.63, 9.98], "N23": [1.88, 7.98, 1.6], "N24": [10.77, 5.55, 8.6], "N25": [2.93, 4.0, 3.85], "N26": [4.69, 7.68, 1.34], "N27": [8.09, 1.67, 8.77], "N28": [4.8, 7.43, 5.56], "N29": [6.72, 2.89, 4.08], "N30": [7.58, 9.65, 8.17], "N31": [2.05, 2.85, 5.73], "N32": [10.25, -0.04, 8.55], "N33": [5.35, 5.42, 3.75], "N34": [8.02, 5.11, 8.52], "N35": [9.54, 5.86, 6.01], "N36": [0.86, 2.49, 1.92], "N37": [0.3, 8.65, 10.29], "N38": [3.69, 9.12, 3.49], "N39": [1.55, 3.73, 10.6], "N40": [7.3, 3.44, 10.73], "N41": [10.88, 4.27, 4.09], "N42": [4.73, 9.72, 7.41], "N43": [5.84, 3.13, 8.7], "N44": [8.96, 3.05, 2.29], "O45": [6.29, 0.71, 10.39], "O46": [0.34, 7.77, 7.07], "O47": [1.95, 0.72, 3.89], "O48": [6.03, 8.27, 9.91], "O49": [2.86, 8.91, 10.51], "O50": [10.34, 1.63, 4.09], "O51": [3.95, 7.26, 8.25], "O52": [1.28, 5.48, 6.0], "O53": [9.19, 1.22, 6.46], "O54": [0.64, 2.01, 7.7], "O55": [7.22, 1.41, 1.57], "O56": [8.78, 5.78, 3.1], "O57": [8.95, 8.87, 4.18], "O58": [8.04, 3.49, 6.53], "O59": [10.03, 2.57, 10.71], "O60": [1.28, 5.42, 1.89], "O61": [6.84, 9.31, 5.75], "O62": [6.55, 7.17, 7.9], "O63": [6.74, 9.43, 1.44], "O64": [3.84, 0.51, 9.84], "O65": [0.08, 9.72, 2.98], "O66": [2.2, 4.15, 8.12], "Si67": [9.97, 5.73, 4.25], "Si68": [1.35, 4.88, 9.32], "Si69": [1.69, 7.78, 10.83], "Si70": [1.44, 6.79, 2.74], "Si71": [4.1, 8.18, 6.9], "Si72": [7.39, 8.16, 8.93], "Si73": [6.05, 1.45, 4.75], "Si74": [6.26, 7.97, 1.94], "Si75": [8.14, 5.13, 6.73], "Si76": [8.88, 3.58, 0.58], "Si77": [2.27, 5.05, 0.65], "Si78": [10.57, 2.9, 3.01], "Si79": [2.83, 0.15, 0.1], "Si80": [5.19, 6.1, 0.76], "Si81": [2.08, 2.7, 7.38], "Si82": [3.43, 8.73, 1.81], "Si83": [6.05, 4.27, 4.82], "Si84": [6.04, 6.73, 4.68], "Si85": [7.97, 2.02, 7.12], "Si86": [0.76, 10.09, 9.39], "Si87": [3.78, 5.25, 3.12], "Si88": [1.28, 9.05, 6.69], "Si89": [0.08, 6.16, 6.92], "Si90": [3.43, 7.88, 4.6], "Si91": [3.47, 0.17, 8.29], "Si92": [5.33, 7.04, 9.05], "Si93": [7.73, 2.02, 2.98], "Si94": [10.62, 0.82, 7.11], "Si95": [6.78, 2.12, 9.77], "Si96": [1.5, 4.24, 4.89], "Si97": [6.36, 10.09, 7.05], "Si98": [6.67, 4.49, 9.46], "Si99": [7.17, 0.12, 0.64], "Si100": [3.39, 0.25, 3.37], "Si101": [0.43, 0.3, 4.22], "Si102": [3.54, 2.79, 4.89], "Si103": [10.03, 8.44, 3.06], "Si104": [8.55, 6.32, 1.54], "Si105": [0.7, 2.42, 0.31], "Si106": [5.05, 2.54, 7.3], "Si107": [9.27, 5.8, 9.52], "Si108": [8.68, 0.1, 9.11], "Si109": [9.56, 8.53, 10.86], "Si110": [7.42, 9.37, 4.25], "Li111": [4.24, 3.28, 10.44]}}, "gap_in_hse06_ev": 4.23, "gap_in_r2scan_ev": 3.28, "levels": [{"charges": "+1/0", "above_valence_edge_in_hse06_ev": 3.58, "below_conduction_edge_in_hse06_ev": 0.65, "above_valence_edge_in_r2scan_ev": 2.85, "notes_on_hse06": ["Here the spin changes on the atoms beside the Li, and hardly on the Li itself."]}], "vertical_levels": [{"from_charge": "0", "to_charge": "+1", "above_valence_edge_in_hse06_ev": 1.23, "below_conduction_edge_in_hse06_ev": 3.01}], "states_in_hse06": [{"charge": "+1", "unpaired_electrons": 0, "lowest_of_the_charges_tried_at_fermi_levels": "below 3.58 eV", "formation_energy_in_r2scan_ev": -2.09, "correction_included_in_hse06_ev": 0.35, "bonds_of_the_added_Li": "O at 2.12, N at 2.25, N at 2.27 Å", "unpaired_electrons_tried_in_either_method": [0], "starts": {"HSE06": 1, "r²SCAN": 8}, "largest_force_ev_per_angstrom": 0.014, "relaxed_positions_of_atoms_that_moved_over_0.15_angstrom": {"Li111": [3.53, 2.73, 9.71]}}, {"charge": "0", "unpaired_electrons": 1, "carriers": "on or beside the defect", "lowest_of_the_charges_tried_at_fermi_levels": "above 3.58 eV", "formation_energy_in_r2scan_ev": 0.76, "bonds_of_the_added_Li": "O at 2.08, N at 2.17, N at 2.23, O at 2.34 Å", "atoms_with_most_spin": [{"atom": "Si81", "spin": 0.46, "from_the_added_atom_angstrom": 2.5, "bonds": "N at 1.70, O at 1.71, O at 1.72, N at 1.97 Å"}, {"atom": "O54", "spin": 0.12, "from_the_added_atom_angstrom": 3.8, "bonds": "Si at 1.61, Si at 1.72 Å"}, {"atom": "N1", "spin": 0.11, "from_the_added_atom_angstrom": 2.2, "bonds": "Si at 1.68, Si at 1.71, Si at 1.97, Li at 2.23 Å"}], "other_minima": [{"uncorrected_energy_over_this_in_hse06_ev": -0.45, "unpaired_electrons": 1, "carriers": "some trapped elsewhere in the film"}], "unpaired_electrons_tried_in_either_method": [1], "starts": {"HSE06": 2, "r²SCAN": 15}, "largest_force_ev_per_angstrom": 0.044, "relaxed_positions_of_atoms_that_moved_over_0.15_angstrom": {"O53": [8.99, 1.0, 6.38], "O54": [0.17, 2.27, 7.31], "O64": [3.75, 0.63, 9.86], "Si81": [1.85, 2.57, 7.47], "Si94": [10.49, 0.84, 7.0], "Li111": [3.24, 2.63, 9.58]}}]}